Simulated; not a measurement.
{"formula": "Sr2AuBi2", "space_group": "C2/m", "property": "Bader charges", "method": {"name": "r²SCAN+rVV10, with Bader's analysis of the density", "program": "our DFT code", "known_error": "In our tests on over 100 crystals, our DFT code's and VASP's mean charges of an element differed by 0.01 e in the median, and by about 0.3 e at most, in perchlorates, where our DFT code's match a calculation with all the electrons."}, "notes": ["Sites are numbered by element in the order of the structure's list, and are given only where an element's atoms differ by 0.05 e or more.", "A Bader charge is not an oxidation state: in a salt it's usually smaller, and in an alloy it also counts how the atoms share the space.", "Our own script averages the atoms' charges, and gives any maximum of the density on a bond between two like atoms of a non-metal or metalloid to those atoms.", "Electrons between the atoms, as in an electride, count as an atom's unless the density has a maximum there.", "The values leave out spin–orbit coupling."], "values": {"mean_charges_e": {"Sr": 1.38, "Au": -0.97, "Bi": -0.9}, "charges_of_unlike_sites_e": {"Bi1": -0.43, "Bi2": -1.36}, "mean_basin_volumes_Å3": {"Sr": 21.2, "Au": 31.2, "Bi": 42.1}}, "structure": {"cell": {"a": 12.065, "b": 4.743, "c": 12.311, "beta": 116.38}, "sites": [["Sr", "4i", 0.0505, 0, 0.3816], ["Sr", "4i", 0.3314, 0, 0.8301], ["Au", "4i", 0.3858, 0, 0.1745], ["Bi", "4i", 0.103, 0, 0.9503], ["Bi", "4i", 0.3262, 0, 0.3757]], "relaxed_in": "r²SCAN+rVV10", "starting_structure": "a calculated one from the Alexandria database"}, "ground_state": {"method": "r²SCAN+rVV10", "program": "our DFT code", "energy_above_hull_meV_per_atom": 71, "magnetic_order": "none"}, "notes_on_the_results": {"notes": ["The remaining notes are on the crystal's structure and ground state.", "Spin–orbit coupling takes the ground state's density of states at the Fermi level from 0.13 to 0.17 per eV per atom."]}, "run_times": {"this_property": ["Our DFT code, r²SCAN+rVV10 single point with Bader charges (10 atoms, 384 k-points): 22 s on 16 vCPUs (AMD EPYC)."]}}